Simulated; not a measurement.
{"formula": "Zn0.625Mg0.375TiO3", "space_group": "R-3", "property": "random alloy", "of": {"alloy": "Zn1-xMgxTiO3", "x": 0.375}, "method": {"name": "r²SCAN on a special quasirandom cell of 120 atoms, at 0 K and without the entropy of mixing; the gap is HSE06's without spin–orbit coupling, self-consistent on one k-point, plus what a dense mesh adds in the end members, and with degenerate band edges averaged", "program": "The DFT code, and icet 4.0 for the arrangement", "known_error": "In our tests on 35 oxides of early transition metals to which it gave over 4 eV, HSE06's gap was always wider than the measured one, mostly an edge of absorption, by 1.0 eV on average; in 15 alloys, mostly of tetrahedral semiconductors, its bowing was 0.2 eV off on average."}, "notes": ["A point with no name holds a band edge of an end member, and in the alloy may lie on a valley's slope.", "The distances are means over each shared site's 6 nearest atoms.", "The formation energy is relative to hcp Zn, hcp Mg, ω-Ti (lower in r²SCAN than its usual form) and O₂ molecules.", "Coordinates of k are in the reciprocal axes of the conventional cell."], "values": {"band_gap_eV": 4.87, "band_gap_with_spin_orbit_eV": 4.87, "gap_type": "indirect", "valence_top_at": "near k = (0.52, −0.42, 0.21)", "conduction_bottom_at": "near k = (0.09, 0.39, 0.33)", "least_direct_gap_eV": 4.93, "gaps_to_the_conduction_edge_at_other_points_eV": {"near k = (0.13, 0.11, 0.35)": 5.11}, "bowing_at_this_x_eV": 0.49, "end_members_gaps_in_this_structure_eV": {"ZnTiO3": 4.77, "MgTiO3": 5.31}, "mixing_energy_meV_per_atom": -0.9, "interaction_parameter_eV_per_shared_site": -0.018, "formation_energy_eV_per_atom": -2.876, "density_g_per_cm3": 4.71, "volume_Å3_per_atom": 10.28, "volume_above_vegards_law_percent": 0.0, "mean_nearest_neighbour_distances_Å": {"Zn–O": 2.12, "Mg–O": 2.1}}, "structure": {"cell": {"a": 5.064, "c": 13.884}, "sites": [[{"Zn": 0.625, "Mg": 0.375}, "6c", 0, 0, 0.1417], ["Ti", "6c", 0, 0, 0.3549], ["O", "18f", 0.0168, 0.3707, 0.9206]], "relaxed_in": "r²SCAN", "starting_structure": "one between the relaxed ZnTiO3 and MgTiO3, both begun in the structure of ZnTiO3, which is a calculated one from the Materials Project"}, "ground_state": {"method": "r²SCAN", "program": "dft", "energy_above_hull_meV_per_atom": 7}, "notes_on_the_results": {"notes": ["Among measured and predicted phases the hull is of Zn2Ti3O8 (P4_332), MgZnTiO4 (P4_322) and MgTiO3 (R-3), and lies 8 meV per atom below the end members in this structure, from which the mixing energy is taken.", "The structure is the supercell's average, in ZnTiO3's symmetry, and the atoms lie up to 0.06 Å from its sites. A learned potential took the relaxation's first steps, and DFT finished it."]}, "run_times": {"this_property": ["r²SCAN single point, 2 runs (10 atoms): 6 s (432 k-points) and 9 s (98 k-points, spin-polarised) on 4 vCPUs (Intel Xeon).", "r²SCAN relaxation (10 atoms, 98 k-points, 5 steps): 7 s on 4 vCPUs (Intel Xeon 6975P-C).", "r²SCAN single point with band energies, 3 runs (10 atoms, 98 k-points): from 5 s (bands at 30 k-points) to 11 s (bands at 31 k-points) on 4 vCPUs (Intel Xeon), summing to 23 s.", "The learned potential PET-MAD, first guess at the structure, which DFT may not use (10 atoms): 11 s on 4 vCPUs (AMD EPYC).", "r²SCAN single point, 4 runs (10 atoms): from 8 s (98 k-points, spin-polarised) to 13 s (432 k-points) on 4 vCPUs, summing to 41 s.", "r²SCAN relaxation (10 atoms, 98 k-points, 6 steps): 11 s on 4 vCPUs (Intel Xeon).", "r²SCAN relaxation (120 atoms, 2×2×2 k-mesh, 4 steps): 2.0 min on 16 vCPUs (Intel Xeon).", "r²SCAN single point with band energies, 5 runs (10 atoms): from 6 s (12 k-points, bands at 4 k-points) to 12 s (98 k-points, bands at 66 k-points) on 4 vCPUs (Intel Xeon), summing to 45 s.", "r²SCAN single point with band energies (120 atoms, 1 k-point, bands at 10 k-points): 33 s on 16 vCPUs (AMD EPYC).", "The learned potential PET-MAD, relaxations of the shaken end members, with the choice of their supercell (120 atoms): 42 s on 4 vCPUs (AMD EPYC).", "HSE06 single point with band energies, 4 runs (10 atoms, bands at 4 k-points): from 8 s (12 k-points) to 19 s (4×4×4 k-mesh) on 16 vCPUs, summing to 52 s.", "icet and the learned potential PET-MAD, search for a special quasirandom structure, and its relaxation to start DFT from (120 atoms): 40 s on 4 vCPUs (AMD EPYC).", "r²SCAN+SOC single point with band energies, 2 runs (10 atoms, 12 k-points, bands at 4 k-points): 12 to 13 s each on 4 vCPUs (Intel Xeon).", "HSE06 single point with unfolded bands (120 atoms, 1 k-point, bands at 4 k-points): 15 min on 16 vCPUs (AMD EPYC).", "Together these used 5.3 vCPU-hours.", "Its runs, timed or not, include those on its pure end members."]}}